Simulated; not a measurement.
{"formula": "TaF5", "space_group": "C2/m", "property": "band gap", "method": {"name": "HSE06, without phonons or spin–orbit coupling, but for the values that name the coupling", "program": "dft", "known_error": "In our tests on crystals of molecules or rare-gas atoms, HSE06's gap was 2 to 4.6 eV narrower than our G₀W₀'s and 3.8 narrower than one measured band gap, though 0.3 above one edge of absorption."}, "notes": ["The change that spin–orbit coupling makes to the gap is from HSE06 made self-consistent with it.", "Coordinates of k are in the reciprocal axes of the conventional cell."], "values": {"band_gap_eV": 7.83, "gap_type": "direct", "valence_top_at": "zone-boundary point k = (0, 1, 0)", "conduction_bottom_at": "zone-boundary point k = (0, 1, 0)", "least_direct_gap_eV": 7.83, "band_gap_with_spin_orbit_eV": 7.8, "least_direct_gap_with_spin_orbit_eV": 7.8}, "structure": {"cell": {"a": 9.354, "b": 14.147, "c": 4.857, "beta": 98.85}, "sites": [["Ta", "4g", 0, 0.2057, 0], ["Ta", "4i", 0.2628, 0, 0.7391], ["F", "4i", 0.1266, 0, 0.4163], ["F", "4i", 0.3505, 0, 0.1134], ["F", "8j", 0.1142, 0.1875, 0.3463], ["F", "8j", 0.1232, 0.0962, 0.8794], ["F", "8j", 0.1221, 0.2913, 0.8731], ["F", "8j", 0.1278, 0.4018, 0.359]], "relaxed_in": "r²SCAN+rVV10", "starting_structure": "a measured one from the Crystallography Open Database"}, "ground_state": {"method": "r²SCAN+rVV10", "program": "dft", "energy_above_hull_meV_per_atom": 0, "band_gap_eV": 6.32, "band_gap_with_spin_orbit_eV": 6.28, "magnetic_order": "none"}, "notes_on_the_results": {"notes": ["The valence bands are as high at a point near k = (0.07, 0.47, 0.16), to within 0.01 eV.", "The remaining notes are on the crystal's structure and ground state.", "Its volume ends 7% smaller than in the measured structure from which it began. The calculation leaves out thermal and zero-point expansion."]}, "run_times": {"this_property": ["HSE06 single point with band energies, 2 runs (24 atoms): 12 s (12 k-points, bands at 1 k-point) and 22 s (16 k-points, bands at 5 k-points) on 16 vCPUs (AMD EPYC).", "HSE06+SOC single point with band energies (24 atoms, 12 k-points, bands at 1 k-point): 43 s on 32 vCPUs (AMD EPYC).", "Together these used 32 vCPU-minutes."]}}